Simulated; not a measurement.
{"formula": "SmFe2Ge2", "space_group": "I4/mmm", "property": "phonon-limited electrical resistivity", "method": {"name": "An attempt at harmonic phonons and their coupling to each spin's electrons by linear response in PBEsol, without spin–orbit coupling", "program": "our DFT code", "known_error": "It leaves out magnons and disorder of the spins, and in our tests it gave 0.24 to 0.79 times the measured resistivities of seven magnets that are ordered at 300 K, and Fe's current a polarisation of 21%, against 77% measured in a film (arXiv:2412.20531), but no crystal in those tests has 4f moments."}, "notes": ["It's in PBEsol since we don't run r²SCAN's linear response on magnets.", "The remaining notes are on the crystal's structure and ground state.", "Sm is calculated as trivalent, with its 4f electrons held in the core, so their moment and levels are left out. Its PAW file is pslibrary's, regenerated with an added f projector that was set by agreement with VASP.", "r²SCAN can give a metal moments that are too large, or that the real one lacks, and can choose the wrong order."], "caution": "Some of these results are doubtful; see the notes after them.", "structure": {"cell": {"a": 3.968, "c": 10.902}, "sites": [["Sm", "2a", 0, 0, 0], ["Fe", "4d", 0, 0.5, 0.25], ["Ge", "4e", 0, 0, 0.3838]], "relaxed_in": "r²SCAN", "starting_structure": "a calculated one from the Materials Project"}, "values": {"resistivity_300K_microohm_cm": null}, "ground_state": {"method": "r²SCAN", "program": "our DFT code", "energy_above_hull_meV_per_atom": 0, "magnetic_order_without_4f_moments": "ferromagnetic"}, "notes_on_the_results": {"notes": ["No value is given. PBEsol loses or turns 94% of its moments, so the response would be of another state than the ground state's. Either state may be the real one.", "Its moments change by 75% with the smearing and k-points of the linear response, so they are too fragile for it.", "The run wasn't on the structure given, but on the one to which it relaxes again in PBEsol."]}, "run_times": {"this_property": ["Our DFT code, PBEsol single point, 2 runs (5 atoms, spin-polarised): 8 s (128 k-points) and 56 s (1,125 k-points) on 4 vCPUs (Intel Xeon).", "Our DFT code, PBEsol relaxation, 2 runs (5 atoms, 512 k-points, spin-polarised): 55 s (2 steps) and 3.9 min (11 steps) on 4 vCPUs (Intel Xeon).", "Our DFT code, PBEsol DFPT electron–phonon coupling with its ground state and Boltzmann resistivity, stopped early after an imaginary phonon (5 atoms, 432 k-points, 16-point q-mesh, spin-polarised): 11 min on 60 vCPUs (Intel Xeon).", "Together these used 11 vCPU-hours."]}}